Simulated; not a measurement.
{"formula": "KMnPO4·H2O", "space_group": "Pmn2_1", "property": "effective masses", "method": {"name": "r²SCAN+U without spin–orbit coupling or phonons, as the bare bands' conductivity masses, averaged over each edge's carriers at 300 K", "program": "The DFT code and BoltzTraP2 26.3.1"}, "notes": ["A carrier's mass is the harmonic mean over directions.", "The distance to the next band is the least at one k-point, among the states within 0.1 eV of the edge.", "The moments are held in their order, which a real crystal may have lost at 300 K. Another order, even of nearly the same energy, can halve or double a heavy mass.", "Values are capped at 50 mₑ. A heavier mass is only rough, and the interpolation's noise can make it far too light.", "These masses can depend strongly on the U, and with the same U two codes differed by a quarter in one of our tests. Real carriers in such a crystal may hop as small polarons, which are left out.", "Coordinates of k are in the reciprocal axes of the conventional cell.", "The remaining notes are on the crystal's structure and ground state.", "In our tests on oxides of divalent Mn or Ni, the gap in r²SCAN with a U was mostly too narrow, by up to 1.8 eV.", "r²SCAN+U can choose the wrong magnetic order, or give one to a crystal that really has none."], "caution": "Some of these results are doubtful; see the notes after them.", "values": {"electron_mass_mₑ": 0.48, "electron_masses_by_direction_mₑ": {"along a": 0.47, "along c": 0.47, "along b": 0.51}, "electron_density_of_states_mass_mₑ": 0.48, "effective_density_of_conduction_states_at_300_K_per_cm3": 8.3e+18, "conduction_bottom_at": "Γ", "distance_to_the_next_conduction_band_of_its_spin_eV": 1.02, "hole_mass_mₑ": 14, "hole_masses_by_direction_mₑ": {"along a": 5.4, "along c": 32, "along b": "over 50"}, "hole_density_of_states_mass_mₑ": 15, "effective_density_of_valence_states_at_300_K_per_cm3": 1.4e+21, "valence_top_at": "zone-boundary point k = (0, 0, 0.5)", "distance_to_the_next_valence_band_of_its_spin_eV": 0.11}, "structure": {"cell": {"a": 5.687, "b": 8.326, "c": 4.864}, "sites": [["K", "2a", 0, 0.0398, 0], ["Mn", "2a", 0, 0.481, 0.111], ["H", "4b", 0.1363, 0.2977, 0.5564], ["P", "2a", 0, 0.7202, 0.546], ["O", "2a", 0, 0.2853, 0.4362], ["O", "2a", 0, 0.6845, 0.8547], ["O", "2a", 0, 0.8998, 0.4934], ["O", "4b", 0.2175, 0.6378, 0.4055]], "relaxed_in": "r²SCAN+U (U = 1.7 eV on Mn)", "starting_structure": "a calculated one from the Materials Project"}, "ground_state": {"method": "r²SCAN+U", "program": "dft", "energy_above_hull_meV_per_atom": 0, "magnetic_order": "antiferromagnetic"}, "notes_on_the_results": {"notes": ["Holes, whose edge lies at the zone-boundary point k = (0, 0, 0.5): 5.40 mₑ along a, 31.9 along c and 180 along b, with a harmonic mean of 13.5. Their density-of-states mass, with all bands and valleys, is 14.9 mₑ. At the edge's own wavevector, the next band of its spin lies 0.26 eV lower. Among the states within 0.1 eV of the edge, that vertical distance falls to about 0.11 eV."], "on_the_method": {"known_error": "We have no test on magnets or on bands as narrow as its holes', whose masses depend strongly on the functional and the U, and whose real carriers often hop as small polarons."}}, "run_times": {"this_property": ["r²SCAN+U single point with band energies, 6 runs (20 atoms, 180 k-points, spin-polarised): from 18 s (bands at 6 k-points) to 74 s (bands at 320 k-points) on 16 vCPUs (AMD EPYC), summing to 4.2 min.", "BoltzTraP2, band interpolation and Boltzmann transport (20 atoms, 6 bands, 480 irreducible k-points): 22 s on 4 vCPUs (AMD EPYC).", "Together these used 69 vCPU-minutes."]}}